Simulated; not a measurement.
{"formula": "TaV5Mo2", "space_group": "I4/mmm", "property": "relaxed structure and formation energy", "method": {"name": "r²SCAN", "program": "dft", "known_error": "On magnetic metals in our tests, it missed measured formation enthalpies by 0.08 eV per atom and volumes by 2% on average. Its competing phases and elements may have used any of our builds. Put on one zero, their energies agreed within 0.13 meV per atom in nine of ten, but about one magnetic run in fifty ended in another state."}, "notes": ["A learned potential took the relaxation's first steps, and DFT finished it. No distortion of lower symmetry was looked for, except any that an order of spins or orbitals brings, so the crystal may be unstable against one.", "The values with spin–orbit coupling rest on a further run, with no atom moved and the spins started along c. All the others leave it out.", "The hull is built from a list of measured and predicted phases of these elements, in the same method. Most of those were relaxed by a learned potential and then loosely by DFT, which in a few left the potential's cell as it was.", "In our tests the cohesive energies of 22 transition metals missed by 0.4 eV per atom on average, and a compound carries its elements' errors in proportion.", "The states at the Fermi level are averaged over about 0.1 eV.", "A label such as V1 counts that element's sites, in the structure's order.", "The formation energy is relative to bcc Ta, bcc V and bcc Mo.", "Our list of phases has no other structure of this formula, so none was compared.", "r²SCAN can give a metal moments that are too large, or that the real one lacks, and can choose the wrong order."], "caution": "Some of these results are doubtful; see the notes after them.", "values": {"formation_energy_eV_per_atom": -0.041, "energy_above_hull_meV_per_atom": 87, "cohesive_energy_eV_per_atom": 5.36, "band_gap_eV": 0.0, "states_at_fermi_level_per_eV_per_atom": 1.02, "unenhanced_sommerfeld_coefficient_mJ_per_K2_per_mol_of_atoms": 2.41, "density_g_per_cm3": 8.98, "volume_Å3_per_atom": 14.5, "magnetic_order": "ferromagnetic", "kind_of_order_is_decided_in_this_method": false, "net_moment_μB_per_formula_unit": 2.27, "formation_energy_with_spin_orbit_eV_per_atom": -0.044, "band_gap_with_spin_orbit_eV": 0.0, "states_at_fermi_level_with_spin_orbit_per_eV_per_atom": 1.05, "dimensions_of_bonding": 3, "is_polar": false, "nearest_neighbours_Å": {"Ta–V": 2.66, "V–Mo": 2.66, "V–V": 2.66}, "neighbours": {"Ta": "10 V (8 at 2.66 and 2 at 3.07 Å) and 4 Mo at 3.07 Å", "V1": "8 V at 2.66 Å, 2 Ta at 3.07 Å and 4 Mo at 3.07 Å", "V2": "2 Ta at 2.66 Å, 8 V (2 at 2.66 and 6 at 3.07 Å) and 4 Mo at 2.66 Å", "Mo": "10 V (8 at 2.66 and 2 at 3.07 Å), 2 Mo at 3.07 Å and 2 Ta at 3.07 Å"}, "lowest_mixture_of_other_formulas": [{"formula": "V3Mo2", "space_group": "R-3m", "share_of_atoms": 0.438, "formation_energy_eV_per_atom": -0.121, "structure_is_by_analogy": true}, {"formula": "Ta2V3Mo", "space_group": "R-3m", "share_of_atoms": 0.375, "formation_energy_eV_per_atom": -0.18, "structure_is_from": "Alexandria"}, {"formula": "V14Mo", "space_group": "P-1", "share_of_atoms": 0.188, "formation_energy_eV_per_atom": -0.04, "structure_is_from": "our own calculations"}], "energy_above_that_mixture_meV_per_atom": 87}, "structure": {"cell": {"a": 6.149, "c": 6.137}, "sites": [["Ta", "2a", 0, 0, 0], ["V", "2b", 0, 0, 0.5], ["V", "8f", 0.25, 0.25, 0.25], ["Mo", "4c", 0, 0.5, 0]], "relaxed_in": "r²SCAN", "before_relaxation": {"source": "a calculated one from the Alexandria database", "space_group": "I4/mmm", "cell": {"a": 6.169, "c": 6.188}, "sites": [["Ta", "2a", 0, 0, 0], ["V", "2b", 0, 0, 0.5], ["V", "8f", 0.25, 0.25, 0.25], ["Mo", "4c", 0, 0.5, 0]]}}, "notes_on_the_results": {"notes": ["The magnetic order is undecided, since the lowest states are too close to rank with confidence."]}, "run_times": {"relaxation_and_ground_state": ["The learned potential PET-OMat, first guess at the structure, which DFT may not use (8 atoms): 10 s on 4 vCPUs (AMD EPYC).", "r²SCAN single point, 13 runs: from 6 s (8 atoms, 256 k-points, light settings) to 2.1 min (16 atoms, 128 k-points, spin-polarised, light settings) on 4 vCPUs (Intel Xeon), summing to 8.8 min.", "r²SCAN single point (16 atoms, 384 k-points, spin-polarised): 25 s on 16 vCPUs (AMD EPYC).", "r²SCAN relaxation, 2 runs (spin-polarised): 12 s (8 atoms, 7×7×7 k-mesh, 5 steps) and 67 s (16 atoms, 384 k-points, 4 steps) on 16 vCPUs (Intel Xeon).", "r²SCAN single point with band energies (8 atoms, 768 k-points, bands at 197 k-points, spin-polarised): 12 s on 16 vCPUs (AMD EPYC).", "r²SCAN single point with density of states (8 atoms, 6×6×6 k-mesh, 12×12×12 k-mesh for the density of states, spin-polarised): 13 s on 16 vCPUs (Intel Xeon).", "r²SCAN+SOC single point with density of states (8 atoms, 6×6×6 k-mesh, 12×12×12 k-mesh for the density of states): 19 s on 16 vCPUs (AMD EPYC).", "Together these used 75 vCPU-minutes."]}}